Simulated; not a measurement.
{"formula": "Cs2NaTiOF5", "space_group": "I4mm", "property": "relaxed structure and formation energy", "method": {"name": "r²SCAN", "program": "dft", "known_error": "On oxides and halides in our tests, it missed measured formation enthalpies by 0.07 eV per atom and volumes by 1% on average. Its competing phases and elements may have used any of our builds. Put on one zero, their energies agreed within 0.13 meV per atom in nine of ten, but about one magnetic run in fifty ended in another state."}, "notes": ["A learned potential took the relaxation's first steps, and DFT finished it. No distortion of lower symmetry was looked for, except any that an order of spins or orbitals brings, so the crystal may be unstable against one.", "The hull is built from a list of measured and predicted phases of these elements, in the same method. Most of those were relaxed by a learned potential and then loosely by DFT, which in a few left the potential's cell as it was.", "In our tests the cohesive energies of 22 transition metals missed by 0.4 eV per atom on average, and a compound carries its elements' errors in proportion.", "A label such as F1 counts that element's sites, in the structure's order.", "Our list of phases has no other structure of this formula, so none was compared.", "In a wide-gap oxide of Ti, V, Nb, Ta, Mo or W, the gap in r²SCAN is typically 0 to 15% below the measured edge of absorption, by our tests."], "values": {"formation_energy_eV_per_atom": -3.289, "energy_above_hull_meV_per_atom": 0, "cohesive_energy_eV_per_atom": 4.72, "band_gap_eV": 4.45, "gap_is_direct": true, "least_direct_gap_eV": 4.45, "density_g_per_cm3": 4.43, "volume_Å3_per_atom": 16.77, "magnetic_order": "none", "dimensions_of_bonding": 3, "is_polar": true, "nearest_neighbours_Å": {"Ti–O": 1.7, "Ti–F": 1.95, "Na–F": 2.37, "Cs–F": 3.06}, "neighbours": {"Cs": "10 F (4 at 3.06, 2 at 3.11 and 4 at 3.14 Å) and 2 O at 3.12 Å [CsF₁₀O₂ cuboctahedron]", "Na": "5 F (1 at 2.37 and 4 at 2.44 Å) and 1 O at 2.50 Å [NaF₅O octahedron]", "Ti": "1 O at 1.70 Å and 5 F (4 at 1.95 and 1 at 2.14 Å) [TiOF₅ octahedron, uneven bonds, angles 84 to 96°]", "O": "1 Ti at 1.70 Å, 1 Na at 2.50 Å and 4 Cs at 3.12 Å", "F1": "1 Ti at 2.14 Å, 1 Na at 2.37 Å and 4 Cs at 3.11 Å", "F2": "1 Ti at 1.95 Å, 1 Na at 2.44 Å and 4 Cs (2 at 3.06 and 2 at 3.14 Å)"}, "shortest_distances_of_other_pairs_Å": {"Cs–Ti": 3.71, "Cs–Na": 3.79}, "lowest_mixture_of_other_formulas": [{"formula": "Cs3TiOF5", "space_group": "I4mm", "share_of_atoms": 0.5, "formation_energy_eV_per_atom": -3.257, "structure_is_by_analogy": true}, {"formula": "NaF", "space_group": "Fm-3m", "share_of_atoms": 0.2, "formation_energy_eV_per_atom": -2.951, "structure_is_from": "the Materials Project"}, {"formula": "Cs2TiF6", "space_group": "P-3m1", "share_of_atoms": 0.15, "formation_energy_eV_per_atom": -3.55}, {"formula": "CsTi2O3F3", "space_group": "I4_1", "share_of_atoms": 0.15, "formation_energy_eV_per_atom": -3.447, "structure_is_from": "our own calculations"}], "energy_above_that_mixture_meV_per_atom": -20}, "structure": {"cell": {"a": 6.206, "c": 8.706}, "sites": [["Cs", "4b", 0, 0.5, 0], ["Na", "2a", 0, 0, 0.2505], ["Ti", "2a", 0, 0, 0.733], ["O", "2a", 0, 0, 0.5382], ["F", "2a", 0, 0, 0.9789], ["F", "8c", 0.2215, 0.2215, 0.7559]], "relaxed_in": "r²SCAN", "before_relaxation": {"source": "a calculated one from the Open Quantum Materials Database", "space_group": "I4mm", "cell": {"a": 6.084, "c": 8.543}, "sites": [["Cs", "4b", 0, 0.5, 0], ["Na", "2a", 0, 0, 0.2504], ["Ti", "2a", 0, 0, 0.7346], ["O", "2a", 0, 0, 0.5311], ["F", "2a", 0, 0, 0.9815], ["F", "8c", 0.227, 0.227, 0.7563]]}}, "notes_on_the_results": {"notes": ["Through its 1 O and 5 F, Na shares corners with 6 Ti. Through its 1 O and 5 F, Ti shares corners with 6 Na. That count leaves out Cs.", "The formation energy is relative to bcc Cs, bcc Na, ω-Ti (lower in r²SCAN than its usual form), O₂ molecules and F₂ molecules.", "No moments survive from a start with parallel spins.", "The band gap is direct, at the zone-boundary point k = (0, 0, 1). Here k is in the reciprocal axes of the conventional cell."]}, "run_times": {"relaxation_and_ground_state": ["The learned potential PET-MAD, first guess at the structure, which DFT may not use (10 atoms): 14 s on 4 vCPUs (AMD EPYC).", "r²SCAN single point, 2 runs (10 atoms): 10 s (6×6×6 k-mesh) and 11 s (75 k-points, spin-polarised) on 4 vCPUs (Intel Xeon).", "r²SCAN relaxation (10 atoms, 75 k-points, 5 steps): 8 s on 4 vCPUs (Intel Xeon).", "r²SCAN single point with band energies, 2 runs (10 atoms, 75 k-points): 6 s (bands at 11 k-points) and 14 s (bands at 59 k-points) on 4 vCPUs (Intel Xeon).", "Together these used 4.2 vCPU-minutes."]}}